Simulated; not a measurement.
{"formula": "CaPt2InGe", "space_group": "P4/nmm", "property": "Bader charges", "method": {"name": "r²SCAN, with Bader's analysis of the density", "program": "our DFT code", "known_error": "In our tests on over 100 crystals, our DFT code's and VASP's mean charges of an element differed by 0.01 e in the median, and by about 0.3 e at most, in perchlorates, where our DFT code's match a calculation with all the electrons."}, "notes": ["Sites are numbered by element in the order of the structure's list, and are given only where an element's atoms differ by 0.05 e or more.", "A Bader charge is not an oxidation state: in a salt it's usually smaller, and in an alloy it also counts how the atoms share the space.", "Our own script averages the atoms' charges, and gives any maximum of the density on a bond between two like atoms of a non-metal or metalloid to those atoms.", "Electrons between the atoms, as in an electride, count as an atom's unless the density has a maximum there.", "The values leave out spin–orbit coupling."], "values": {"mean_charges_e": {"Ca": 1.47, "Pt": -1.16, "In": 0.48, "Ge": 0.36}, "charges_of_unlike_sites_e": {"Pt1": -0.87, "Pt2": -1.45}, "mean_basin_volumes_Å3": {"Ca": 13.9, "Pt": 25.7, "In": 19.6, "Ge": 15.9}}, "structure": {"origin_choice": 2, "cell": {"a": 4.29, "c": 10.965}, "sites": [["Ca", "2c", 0.25, 0.25, 0.2341], ["Pt", "2a", 0.75, 0.25, 0], ["Pt", "2c", 0.25, 0.25, 0.6582], ["In", "2b", 0.75, 0.25, 0.5], ["Ge", "2c", 0.25, 0.25, 0.8787]], "relaxed_in": "r²SCAN", "starting_structure": "a calculated one from the Open Quantum Materials Database"}, "ground_state": {"method": "r²SCAN", "program": "our DFT code", "energy_above_hull_meV_per_atom": 0, "magnetic_order": "none"}, "run_times": {"this_property": ["Our DFT code, r²SCAN single point with Bader charges (10 atoms, 432 k-points): 26 s on 4 vCPUs (AMD EPYC)."]}}